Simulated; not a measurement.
{"material": "amorphous La₀.₇Ta₀.₃O₁.₈ on GaN", "family": "amorphous insulators on GaN and silicon carbide", "design": {"channel": "GaN", "host": "La", "guest": "Ta", "share": 0.3, "nitrogen": 0}, "what": "one periodic stack of amorphous La₀.₇Ta₀.₃O₁.₈ and GaN(0001), with two interfaces", "formula": "Ga120La25Ta11H18N120O74", "method": "Quenched from the melt with the learned potential PET-MAD, and partly relaxed in r²SCAN with the channel's inner planes held. The barriers use this stack's line-up, HSE06 edges for the channel, and dielectric-dependent PBE0 edges for the vibrating glass. The channel is two mirrored halves, whose backs are capped with hydrogen and face each other across a gap.", "check_against_measurements": {"summary": "Barriers for holes were compared with 18 photoemission values from three groups, mostly of simple oxides on GaN. A change of insulator within one group's values was 0.63 eV off, against 1.03 eV for predicting no change, but among the metal oxides alone it was hardly better than predicting no change. Barriers for electrons failed the same check (1.6 eV off, no better than no change), and oxynitrides, the interface's own dipole and the other properties are unchecked.", "properties": {"barrier for holes": {"bar": "missed, with an error in a change of 0.63 eV, where 0.5 was allowed and predicting no change gives 1.03", "least_change_taken_as_resolved": "0.65 eV"}}, "failed": {"barrier for electrons": "an error in a change of 1.63 eV, against a bar of 0.50 and 1.60 for predicting no change"}}, "known_limit": "Against 12 measured cases on GaN and SiC, ten of this method's conduction edges were within about 0.8 eV, as often high as low. MgO's was about 3 eV too low, and that of an oxide of Al and Ti 1.5 eV too high. So a change in the barrier for electrons between insulators was no better than predicting none.", "caveats": ["By our own rule, a cell is partly crystallised if its cations' strongest Bragg peak is over half a perfect crystal's. Glassy ones have 0.15 to 0.4 of it, and some lie between.", "The hybrid's gaps of these glasses can miss those of real films by about 2 eV either way. Silica's is 9.9 eV against a measured 8.9 (Afanas'ev and Stesmans, 2000), and MgO's barriers on GaN are 2.3 eV for holes and 0.1 for electrons, against a measured 1.2 and 2.8 (Supardan and colleagues, 2019)."], "against_photoemission": "This very pair wasn't compared. In the check's La₂O₃ on GaN, the barrier for holes is 0.97 eV below one group's measured value. This design may miss by another amount.", "quench_ps": 13.8, "partly_crystallised": false, "strongest_bragg_peak_of_the_cations": 0.192, "barriers_ev": {"electrons": 2.311, "holes": 0.205}, "r2scan_gap_at_one_k_point_ev": 1.98, "largest_force_left_ev_angstrom": 0.187, "structure_from_learned_potential": {"lattice_angstrom": [[9.567, 5.524, 0.0], [-9.567, 5.524, 0.0], [0.0, 0.0, 46.856]], "sites_fractional": [["Ga", 0.0037, 0.4963, 0.5966], ["Ga", 0.1587, 0.826, 0.5978], ["Ga", 0.0022, 0.9975, 0.5995], ["Ga", 0.1736, 0.3297, 0.5989], ["Ga", 0.3348, 0.663, 0.5995], ["Ga", 0.3326, 0.164, 0.5994], ["Ga", 0.5, 0.4968, 0.5997], ["Ga", 0.6717, 0.8268, 0.6006], ["Ga", 0.4893, 0.9843, 0.5991], ["Ga", 0.662, 0.328, 0.5966], ["Ga", 0.8294, 0.6518, 0.5985], ["Ga", 0.8305, 0.1616, 0.5897], ["N", 0.1686, 0.664, 0.5848], ["N", 0.3282, 0.9944, 0.5856], ["N", 0.1668, 0.1618, 0.5846], ["N", 0.3339, 0.4985, 0.5852], ["N", 0.5042, 0.8275, 0.5857], ["N", 0.4982, 0.3305, 0.5846], ["N", 0.6671, 0.66, 0.5854], ["N", 0.8337, 0.9957, 0.5851], ["N", 0.6587, 0.156, 0.5856], ["N", 0.8336, 0.4893, 0.5835], ["N", 0.9931, 0.8261, 0.5855], ["N", 0.0028, 0.3271, 0.585], ["Ga", 0.168, 0.6671, 0.543], ["Ga", 0.3324, 0.9998, 0.5435], ["Ga", 0.1669, 0.166, 0.5433], ["Ga", 0.3341, 0.5004, 0.5435], ["Ga", 0.5009, 0.8322, 0.5438], ["Ga", 0.4989, 0.3335, 0.5431], ["Ga", 0.6663, 0.6653, 0.5437], ["Ga", 0.8333, 0.9964, 0.5425], ["Ga", 0.6633, 0.1653, 0.5423], ["Ga", 0.8334, 0.4994, 0.5425], ["Ga", 0.999, 0.8323, 0.5435], ["Ga", 0.0029, 0.3347, 0.5422], ["N", 0.0, 0.5, 0.5297], ["N", 0.1667, 0.8333, 0.5297], ["N", 0.0, 0.0, 0.5297], ["N", 0.1667, 0.3333, 0.5297], ["N", 0.3333, 0.6667, 0.5297], ["N", 0.3333, 0.1667, 0.5297], ["N", 0.5, 0.5, 0.5297], ["N", 0.6667, 0.8333, 0.5297], ["N", 0.5, 0.0, 0.5297], ["N", 0.6667, 0.3333, 0.5297], ["N", 0.8333, 0.6667, 0.5297], ["N", 0.8333, 0.1667, 0.5297], ["Ga", 0.0, 0.5, 0.4879], ["Ga", 0.1667, 0.8333, 0.4879], ["Ga", 0.0, 0.0, 0.4879], ["Ga", 0.1667, 0.3333, 0.4879], ["Ga", 0.3333, 0.6667, 0.4879], ["Ga", 0.3333, 0.1667, 0.4879], ["Ga", 0.5, 0.5, 0.4879], ["Ga", 0.6667, 0.8333, 0.4879], ["Ga", 0.5, 0.0, 0.4879], ["Ga", 0.6667, 0.3333, 0.4879], ["Ga", 0.8333, 0.6667, 0.4879], ["Ga", 0.8333, 0.1667, 0.4879], ["N", 0.1667, 0.6667, 0.4743], ["N", 0.3333, 1.0, 0.4743], ["N", 0.1667, 0.1667, 0.4743], ["N", 0.3333, 0.5, 0.4743], ["N", 0.5, 0.8333, 0.4743], ["N", 0.5, 0.3333, 0.4743], ["N", 0.6667, 0.6667, 0.4743], ["N", 0.8333, 1.0, 0.4743], ["N", 0.6667, 0.1667, 0.4743], ["N", 0.8333, 0.5, 0.4743], ["N", 0.0, 0.8333, 0.4743], ["N", 1.0, 0.3333, 0.4743], ["Ga", 0.1667, 0.6667, 0.4325], ["Ga", 0.3333, 1.0, 0.4325], ["Ga", 0.1667, 0.1667, 0.4325], ["Ga", 0.3333, 0.5, 0.4325], ["Ga", 0.5, 0.8333, 0.4325], ["Ga", 0.5, 0.3333, 0.4325], ["Ga", 0.6667, 0.6667, 0.4325], ["Ga", 0.8333, 1.0, 0.4325], ["Ga", 0.6667, 0.1667, 0.4325], ["Ga", 0.8333, 0.5, 0.4325], ["Ga", 0.0, 0.8333, 0.4325], ["Ga", 1.0, 0.3333, 0.4325], ["N", 0.0, 0.5, 0.4189], ["N", 0.1667, 0.8333, 0.4189], ["N", 0.0, 0.0, 0.4189], ["N", 0.1667, 0.3333, 0.4189], ["N", 0.3333, 0.6667, 0.4189], ["N", 0.3333, 0.1667, 0.4189], ["N", 0.5, 0.5, 0.4189], ["N", 0.6667, 0.8333, 0.4189], ["N", 0.5, 0.0, 0.4189], ["N", 0.6667, 0.3333, 0.4189], ["N", 0.8333, 0.6667, 0.4189], ["N", 0.8333, 0.1667, 0.4189], ["Ga", 0.0, 0.5, 0.3771], ["Ga", 0.1667, 0.8333, 0.3771], ["Ga", 0.0, 0.0, 0.3771], ["Ga", 0.1667, 0.3333, 0.3771], ["Ga", 0.3333, 0.6667, 0.3771], ["Ga", 0.3333, 0.1667, 0.3771], ["Ga", 0.5, 0.5, 0.3771], ["Ga", 0.6667, 0.8333, 0.3771], ["Ga", 0.5, 0.0, 0.3771], ["Ga", 0.6667, 0.3333, 0.3771], ["Ga", 0.8333, 0.6667, 0.3771], ["Ga", 0.8333, 0.1667, 0.3771], ["N", 0.1667, 0.6667, 0.3634], ["N", 0.3333, 1.0, 0.3634], ["N", 0.1667, 0.1667, 0.3634], ["N", 0.3333, 0.5, 0.3634], ["N", 0.5, 0.8333, 0.3634], ["N", 0.5, 0.3333, 0.3634], ["N", 0.6667, 0.6667, 0.3634], ["N", 0.8333, 1.0, 0.3634], ["N", 0.6667, 0.1667, 0.3634], ["N", 0.8333, 0.5, 0.3634], ["N", 0.0, 0.8333, 0.3634], ["N", 1.0, 0.3333, 0.3634], ["H", 0.3333, 1.0, 0.3417], ["H", 0.1667, 0.1667, 0.3417], ["H", 0.3333, 0.5, 0.3417], ["H", 0.5, 0.8333, 0.3417], ["H", 0.6667, 0.6667, 0.3417], ["H", 0.6667, 0.1667, 0.3417], ["H", 0.8333, 0.5, 0.3417], ["H", 0.0, 0.8333, 0.3417], ["H", 1.0, 0.3333, 0.3417], ["Ga", 0.0005, 0.4965, 0.9979], ["Ga", 0.169, 0.8356, 0.9985], ["Ga", 0.0018, 0.9991, 0.0031], ["Ga", 0.1677, 0.3326, 0.0002], ["Ga", 0.3354, 0.6652, 0.9988], ["Ga", 0.3367, 0.1675, 0.0096], ["Ga", 0.5008, 0.5027, 0.9987], ["Ga", 0.6789, 0.8358, 0.0023], ["Ga", 0.5011, 0.9983, 0.002], ["Ga", 0.6674, 0.334, 0.0017], ["Ga", 0.8374, 0.6684, 0.9975], ["Ga", 0.8268, 0.1649, 0.9988], ["N", 0.1688, 0.6663, 0.0122], ["N", 0.3347, 0.9991, 0.0148], ["N", 0.1695, 0.1688, 0.0148], ["N", 0.3338, 0.4988, 0.0135], ["N", 0.5045, 0.8311, 0.0131], ["N", 0.5013, 0.3381, 0.0145], ["N", 0.6695, 0.663, 0.0133], ["N", 0.8386, 0.0072, 0.015], ["N", 0.6649, 0.1669, 0.0149], ["N", 0.8357, 0.5018, 0.0125], ["N", 0.0007, 0.8298, 0.0141], ["N", 0.999, 0.3293, 0.0125], ["Ga", 0.1668, 0.6661, 0.0544], ["Ga", 0.3329, 0.9971, 0.0568], ["Ga", 0.1651, 0.1674, 0.057], ["Ga", 0.3337, 0.5003, 0.0552], ["Ga", 0.5002, 0.832, 0.0554], ["Ga", 0.5026, 0.3367, 0.0567], ["Ga", 0.6677, 0.6657, 0.0552], ["Ga", 0.8338, 0.0018, 0.0561], ["Ga", 0.6672, 0.1668, 0.056], ["Ga", 0.835, 0.5016, 0.0548], ["Ga", 0.9997, 0.8314, 0.0554], ["Ga", 0.9993, 0.3329, 0.0547], ["N", 0.0, 0.5, 0.0691], ["N", 0.1667, 0.8333, 0.0691], ["N", 0.0, 0.0, 0.0691], ["N", 0.1667, 0.3333, 0.0691], ["N", 0.3333, 0.6667, 0.0691], ["N", 0.3333, 0.1667, 0.0691], ["N", 0.5, 0.5, 0.0691], ["N", 0.6667, 0.8333, 0.0691], ["N", 0.5, 0.0, 0.0691], ["N", 0.6667, 0.3333, 0.0691], ["N", 0.8333, 0.6667, 0.0691], ["N", 0.8333, 0.1667, 0.0691], ["Ga", 0.0, 0.5, 0.1109], ["Ga", 0.1667, 0.8333, 0.1109], ["Ga", 0.0, 0.0, 0.1109], ["Ga", 0.1667, 0.3333, 0.1109], ["Ga", 0.3333, 0.6667, 0.1109], ["Ga", 0.3333, 0.1667, 0.1109], ["Ga", 0.5, 0.5, 0.1109], ["Ga", 0.6667, 0.8333, 0.1109], ["Ga", 0.5, 0.0, 0.1109], ["Ga", 0.6667, 0.3333, 0.1109], ["Ga", 0.8333, 0.6667, 0.1109], ["Ga", 0.8333, 0.1667, 0.1109], ["N", 0.1667, 0.6667, 0.1245], ["N", 0.3333, 1.0, 0.1245], ["N", 0.1667, 0.1667, 0.1245], ["N", 0.3333, 0.5, 0.1245], ["N", 0.5, 0.8333, 0.1245], ["N", 0.5, 0.3333, 0.1245], ["N", 0.6667, 0.6667, 0.1245], ["N", 0.8333, 1.0, 0.1245], ["N", 0.6667, 0.1667, 0.1245], ["N", 0.8333, 0.5, 0.1245], ["N", 0.0, 0.8333, 0.1245], ["N", 1.0, 0.3333, 0.1245], ["Ga", 0.1667, 0.6667, 0.1663], ["Ga", 0.3333, 1.0, 0.1663], ["Ga", 0.1667, 0.1667, 0.1663], ["Ga", 0.3333, 0.5, 0.1663], ["Ga", 0.5, 0.8333, 0.1663], ["Ga", 0.5, 0.3333, 0.1663], ["Ga", 0.6667, 0.6667, 0.1663], ["Ga", 0.8333, 1.0, 0.1663], ["Ga", 0.6667, 0.1667, 0.1663], ["Ga", 0.8333, 0.5, 0.1663], ["Ga", 0.0, 0.8333, 0.1663], ["Ga", 1.0, 0.3333, 0.1663], ["N", 0.0, 0.5, 0.1799], ["N", 0.1667, 0.8333, 0.1799], ["N", 0.0, 0.0, 0.1799], ["N", 0.1667, 0.3333, 0.1799], ["N", 0.3333, 0.6667, 0.1799], ["N", 0.3333, 0.1667, 0.1799], ["N", 0.5, 0.5, 0.1799], ["N", 0.6667, 0.8333, 0.1799], ["N", 0.5, 0.0, 0.1799], ["N", 0.6667, 0.3333, 0.1799], ["N", 0.8333, 0.6667, 0.1799], ["N", 0.8333, 0.1667, 0.1799], ["Ga", 0.0, 0.5, 0.2217], ["Ga", 0.1667, 0.8333, 0.2217], ["Ga", 0.0, 0.0, 0.2217], ["Ga", 0.1667, 0.3333, 0.2217], ["Ga", 0.3333, 0.6667, 0.2217], ["Ga", 0.3333, 0.1667, 0.2217], ["Ga", 0.5, 0.5, 0.2217], ["Ga", 0.6667, 0.8333, 0.2217], ["Ga", 0.5, 0.0, 0.2217], ["Ga", 0.6667, 0.3333, 0.2217], ["Ga", 0.8333, 0.6667, 0.2217], ["Ga", 0.8333, 0.1667, 0.2217], ["N", 0.1667, 0.6667, 0.2354], ["N", 0.3333, 1.0, 0.2354], ["N", 0.1667, 0.1667, 0.2354], ["N", 0.3333, 0.5, 0.2354], ["N", 0.5, 0.8333, 0.2354], ["N", 0.5, 0.3333, 0.2354], ["N", 0.6667, 0.6667, 0.2354], ["N", 0.8333, 1.0, 0.2354], ["N", 0.6667, 0.1667, 0.2354], ["N", 0.8333, 0.5, 0.2354], ["N", 0.0, 0.8333, 0.2354], ["N", 1.0, 0.3333, 0.2354], ["H", 0.3333, 1.0, 0.2571], ["H", 0.1667, 0.1667, 0.2571], ["H", 0.3333, 0.5, 0.2571], ["H", 0.5, 0.8333, 0.2571], ["H", 0.6667, 0.6667, 0.2571], ["H", 0.6667, 0.1667, 0.2571], ["H", 0.8333, 0.5, 0.2571], ["H", 0.0, 0.8333, 0.2571], ["H", 1.0, 0.3333, 0.2571], ["O", 0.4145, 0.4931, 0.6917], ["La", 0.0338, 0.3814, 0.8387], ["O", 0.9539, 0.5668, 0.7758], ["O", 0.85, 0.6847, 0.9563], ["O", 0.1838, 0.7902, 0.7613], ["O", 0.8506, 0.5314, 0.6896], ["La", 0.6172, 0.4529, 0.7169], ["O", 0.8087, 0.385, 0.8426], ["O", 0.4231, 0.1226, 0.8491], ["O", 0.6402, 0.7137, 0.7902], ["La", 0.4059, 0.8702, 0.7324], ["O", 0.4457, 0.9499, 0.638], ["O", 0.8299, 0.6034, 0.6365], ["La", 0.8099, 0.1668, 0.7251], ["O", 0.4927, 0.5005, 0.9588], ["O", 0.0363, 0.8699, 0.9145], ["O", 0.9329, 0.2814, 0.7966], ["O", 0.6669, 0.3204, 0.6362], ["O", 0.5372, 0.3128, 0.7963], ["La", 0.9532, 0.2834, 0.9254], ["Ta", 0.8402, 0.4394, 0.6554], ["O", 0.1987, 0.9009, 0.815], ["Ta", 0.8146, 0.5571, 0.8569], ["La", 0.3616, 0.0773, 0.7841], ["La", 0.5388, 0.1267, 0.6719], ["O", 0.1975, 0.6282, 0.809], ["O", 0.9814, 0.0826, 0.9198], ["La", 0.0789, 0.6765, 0.9307], ["O", 0.1866, 0.3293, 0.9598], ["O", 0.7377, 0.8537, 0.9647], ["O", 0.0306, 0.3789, 0.7243], ["O", 0.6134, 0.0389, 0.9091], ["O", 0.2284, 0.6821, 0.6925], ["Ta", 0.6044, 0.1595, 0.939], ["O", 0.0076, 0.8087, 0.7139], ["O", 0.4856, 0.4966, 0.6391], ["O", 0.592, 0.97, 0.6992], ["O", 0.3549, 0.6504, 0.9595], ["La", 0.0032, 0.1121, 0.7909], ["O", 0.2431, 0.7429, 0.89], ["O", 0.8212, 0.9456, 0.8244], ["O", 0.6228, 0.4301, 0.8727], ["O", 0.3526, 0.192, 0.638], ["O", 0.1729, 0.1123, 0.7609], ["La", 0.8248, 0.8205, 0.7401], ["La", 0.3467, 0.3087, 0.8557], ["O", 0.7113, 0.5664, 0.7585], ["La", 0.6514, 0.4724, 0.9233], ["O", 0.1911, 0.8565, 0.9604], ["La", 0.4407, 0.7395, 0.7999], ["La", 0.9032, 0.8016, 0.6678], ["O", 0.3349, 0.6806, 0.6391], ["O", 0.9188, 0.0053, 0.6974], ["O", 0.7818, 0.1604, 0.9602], ["Ta", 0.3415, 0.6511, 0.8786], ["Ta", 0.0988, 0.7147, 0.7977], ["O", 0.4617, 0.1707, 0.919], ["La", 0.218, 0.114, 0.9298], ["La", 0.5727, 0.8458, 0.9349], ["O", 0.128, 0.7918, 0.638], ["La", 0.1996, 0.0535, 0.7156], ["O", 0.0031, 0.0047, 0.6382], ["La", 0.0224, 0.5965, 0.7272], ["La", 0.2299, 0.9223, 0.8626], ["O", 0.8279, 0.0166, 0.7562], ["La", 0.9865, 0.172, 0.6649], ["Ta", 0.3229, 0.4802, 0.9363], ["O", 0.0024, 0.4762, 0.6362], ["O", 0.1947, 0.2427, 0.6898], ["O", 0.458, 0.7826, 0.853], ["O", 0.0319, 0.0003, 0.9651], ["O", 0.7329, 0.3174, 0.7387], ["O", 0.4543, 0.2739, 0.6874], ["O", 0.3949, 0.0743, 0.7368], ["O", 0.353, 0.3612, 0.9109], ["O", 0.7598, 0.8323, 0.9092], ["La", 0.2635, 0.4412, 0.7306], ["O", 0.7464, 0.3117, 0.9145], ["O", 0.8409, 0.7537, 0.8548], ["Ta", 0.3516, 0.336, 0.6623], ["O", 0.4771, 0.9442, 0.7804], ["O", 0.6288, 0.317, 0.9633], ["O", 0.7019, 0.8219, 0.6388], ["O", 0.3119, 0.9467, 0.6843], ["Ta", 0.8938, 0.8702, 0.9375], ["Ta", 0.7986, 0.7697, 0.815], ["O", 0.8102, 0.2673, 0.6736], ["O", 0.4583, 0.64, 0.9069], ["O", 0.1106, 0.208, 0.8357], ["O", 0.3741, 0.6567, 0.7506], ["O", 0.7162, 0.5588, 0.818], ["O", 0.9446, 0.8274, 0.7898], ["O", 0.1931, 0.3248, 0.638], ["O", 0.896, 0.2143, 0.8747], ["O", 0.2651, 0.4859, 0.8586], ["O", 0.1836, 0.4924, 0.9137], ["La", 0.9376, 0.0231, 0.8716], ["O", 0.996, 0.6497, 0.8358], ["Ta", 0.5491, 0.4853, 0.7864], ["Ta", 0.2713, 0.7955, 0.6594], ["La", 0.7716, 0.3583, 0.7869], ["O", 0.879, 0.5836, 0.8945], ["O", 0.7023, 0.6941, 0.6992], ["O", 0.4402, 0.4119, 0.7527], ["O", 0.9943, 0.4813, 0.9592], ["La", 0.5377, 0.7191, 0.6722], ["La", 0.6434, 0.1956, 0.87], ["O", 0.4996, 0.9948, 0.9626], ["O", 0.414, 0.4812, 0.8109], ["O", 0.1898, 0.0957, 0.8799]]}, "structure_after_r2scan": {"lattice_angstrom": [[9.567, 5.524, 0.0], [-9.567, 5.524, 0.0], [0.0, 0.0, 46.856]], "sites_fractional": [["Ga", 0.004, 0.4989, 0.5973], ["Ga", 0.1597, 0.8285, 0.5984], ["Ga", 0.0031, 0.0013, 0.5997], ["Ga", 0.1747, 0.3328, 0.5989], ["Ga", 0.3355, 0.666, 0.6002], ["Ga", 0.3335, 0.1681, 0.6003], ["Ga", 0.5009, 0.4999, 0.5994], ["Ga", 0.6712, 0.8295, 0.6007], ["Ga", 0.4907, 0.9882, 0.5995], ["Ga", 0.6629, 0.332, 0.5968], ["Ga", 0.8306, 0.6557, 0.5985], ["Ga", 0.8311, 0.1635, 0.5904], ["N", 0.1689, 0.6663, 0.5849], ["N", 0.329, 0.9975, 0.5859], ["N", 0.1681, 0.165, 0.5846], ["N", 0.3347, 0.5021, 0.585], ["N", 0.5041, 0.8309, 0.5857], ["N", 0.4988, 0.3329, 0.5844], ["N", 0.6683, 0.6635, 0.5852], ["N", 0.8339, 0.9977, 0.5847], ["N", 0.6599, 0.1595, 0.5857], ["N", 0.8347, 0.4924, 0.5835], ["N", 0.995, 0.8295, 0.5855], ["N", 0.0031, 0.3299, 0.585], ["Ga", 0.1681, 0.6674, 0.5435], ["Ga", 0.3323, 0.0003, 0.544], ["Ga", 0.1673, 0.1664, 0.5436], ["Ga", 0.3342, 0.5011, 0.5437], ["Ga", 0.5007, 0.8326, 0.5441], ["Ga", 0.4987, 0.3336, 0.5434], ["Ga", 0.6665, 0.6658, 0.5439], ["Ga", 0.8333, 0.9968, 0.5428], ["Ga", 0.6633, 0.1654, 0.5427], ["Ga", 0.8336, 0.4998, 0.5427], ["Ga", 0.9992, 0.8328, 0.5438], ["Ga", 0.0029, 0.335, 0.5426], ["N", 0.0, 0.5, 0.5297], ["N", 0.1667, 0.8333, 0.5297], ["N", 0.0, 0.0, 0.5297], ["N", 0.1667, 0.3333, 0.5297], ["N", 0.3333, 0.6667, 0.5297], ["N", 0.3333, 0.1667, 0.5297], ["N", 0.5, 0.5, 0.5297], ["N", 0.6667, 0.8333, 0.5297], ["N", 0.5, 0.0, 0.5297], ["N", 0.6667, 0.3333, 0.5297], ["N", 0.8333, 0.6667, 0.5297], ["N", 0.8333, 0.1667, 0.5297], ["Ga", 0.0, 0.5, 0.4879], ["Ga", 0.1667, 0.8333, 0.4879], ["Ga", 0.0, 0.0, 0.4879], ["Ga", 0.1667, 0.3333, 0.4879], ["Ga", 0.3333, 0.6667, 0.4879], ["Ga", 0.3333, 0.1667, 0.4879], ["Ga", 0.5, 0.5, 0.4879], ["Ga", 0.6667, 0.8333, 0.4879], ["Ga", 0.5, 0.0, 0.4879], ["Ga", 0.6667, 0.3333, 0.4879], ["Ga", 0.8333, 0.6667, 0.4879], ["Ga", 0.8333, 0.1667, 0.4879], ["N", 0.1667, 0.6667, 0.4743], ["N", 0.3333, 1.0, 0.4743], ["N", 0.1667, 0.1667, 0.4743], ["N", 0.3333, 0.5, 0.4743], ["N", 0.5, 0.8333, 0.4743], ["N", 0.5, 0.3333, 0.4743], ["N", 0.6667, 0.6667, 0.4743], ["N", 0.8333, 1.0, 0.4743], ["N", 0.6667, 0.1667, 0.4743], ["N", 0.8333, 0.5, 0.4743], ["N", 0.0, 0.8333, 0.4743], ["N", 1.0, 0.3333, 0.4743], ["Ga", 0.1667, 0.6667, 0.4325], ["Ga", 0.3333, 1.0, 0.4325], ["Ga", 0.1667, 0.1667, 0.4325], ["Ga", 0.3333, 0.5, 0.4325], ["Ga", 0.5, 0.8333, 0.4325], ["Ga", 0.5, 0.3333, 0.4325], ["Ga", 0.6667, 0.6667, 0.4325], ["Ga", 0.8333, 1.0, 0.4325], ["Ga", 0.6667, 0.1667, 0.4325], ["Ga", 0.8333, 0.5, 0.4325], ["Ga", 0.0, 0.8333, 0.4325], ["Ga", 1.0, 0.3333, 0.4325], ["N", 0.0, 0.5, 0.4189], ["N", 0.1667, 0.8333, 0.4189], ["N", 0.0, 0.0, 0.4189], ["N", 0.1667, 0.3333, 0.4189], ["N", 0.3333, 0.6667, 0.4189], ["N", 0.3333, 0.1667, 0.4189], ["N", 0.5, 0.5, 0.4189], ["N", 0.6667, 0.8333, 0.4189], ["N", 0.5, 0.0, 0.4189], ["N", 0.6667, 0.3333, 0.4189], ["N", 0.8333, 0.6667, 0.4189], ["N", 0.8333, 0.1667, 0.4189], ["Ga", 0.0, 0.5, 0.3771], ["Ga", 0.1667, 0.8333, 0.3771], ["Ga", 0.0, 0.0, 0.3771], ["Ga", 0.1667, 0.3333, 0.3771], ["Ga", 0.3333, 0.6667, 0.3771], ["Ga", 0.3333, 0.1667, 0.3771], ["Ga", 0.5, 0.5, 0.3771], ["Ga", 0.6667, 0.8333, 0.3771], ["Ga", 0.5, 0.0, 0.3771], ["Ga", 0.6667, 0.3333, 0.3771], ["Ga", 0.8333, 0.6667, 0.3771], ["Ga", 0.8333, 0.1667, 0.3771], ["N", 0.1667, 0.6667, 0.3634], ["N", 0.3333, 1.0, 0.3634], ["N", 0.1667, 0.1667, 0.3634], ["N", 0.3333, 0.5, 0.3634], ["N", 0.5, 0.8333, 0.3634], ["N", 0.5, 0.3333, 0.3634], ["N", 0.6667, 0.6667, 0.3634], ["N", 0.8333, 1.0, 0.3634], ["N", 0.6667, 0.1667, 0.3634], ["N", 0.8333, 0.5, 0.3634], ["N", 0.0, 0.8333, 0.3634], ["N", 1.0, 0.3333, 0.3634], ["H", 0.3333, 1.0, 0.3417], ["H", 0.1667, 0.1667, 0.3417], ["H", 0.3333, 0.5, 0.3417], ["H", 0.5, 0.8333, 0.3417], ["H", 0.6667, 0.6667, 0.3417], ["H", 0.6667, 0.1667, 0.3417], ["H", 0.8333, 0.5, 0.3417], ["H", 0.0, 0.8333, 0.3417], ["H", 1.0, 0.3333, 0.3417], ["Ga", 0.9982, 0.499, 0.9979], ["Ga", 0.1671, 0.8366, 0.9988], ["Ga", 0.0009, 0.0017, 0.0021], ["Ga", 0.1657, 0.3352, 0.9995], ["Ga", 0.3346, 0.6688, 0.9989], ["Ga", 0.3363, 0.1696, 0.0087], ["Ga", 0.4984, 0.5051, 0.9978], ["Ga", 0.6776, 0.8383, 0.0019], ["Ga", 0.5002, 0.0007, 0.0018], ["Ga", 0.6649, 0.3361, 0.0013], ["Ga", 0.8366, 0.6708, 0.9973], ["Ga", 0.8241, 0.1673, 0.9982], ["N", 0.1673, 0.6675, 0.0127], ["N", 0.3337, 0.0011, 0.015], ["N", 0.1691, 0.1715, 0.0144], ["N", 0.332, 0.501, 0.0134], ["N", 0.5042, 0.8341, 0.0133], ["N", 0.4994, 0.3411, 0.0146], ["N", 0.6681, 0.6653, 0.013], ["N", 0.8379, 0.0098, 0.0147], ["N", 0.6632, 0.1695, 0.015], ["N", 0.8334, 0.5035, 0.0127], ["N", 0.9993, 0.8328, 0.0141], ["N", 0.9972, 0.3312, 0.0124], ["Ga", 0.1665, 0.6661, 0.0543], ["Ga", 0.3329, 0.9977, 0.0565], ["Ga", 0.1651, 0.1677, 0.0564], ["Ga", 0.3334, 0.5003, 0.0548], ["Ga", 0.5002, 0.8325, 0.0551], ["Ga", 0.5022, 0.337, 0.0563], ["Ga", 0.6674, 0.6658, 0.0547], ["Ga", 0.8337, 0.0022, 0.0557], ["Ga", 0.6671, 0.1672, 0.0558], ["Ga", 0.8345, 0.5018, 0.0545], ["Ga", 0.9993, 0.8318, 0.0551], ["Ga", 0.9989, 0.3329, 0.0543], ["N", 0.0, 0.5, 0.0691], ["N", 0.1667, 0.8333, 0.0691], ["N", 0.0, 0.0, 0.0691], ["N", 0.1667, 0.3333, 0.0691], ["N", 0.3333, 0.6667, 0.0691], ["N", 0.3333, 0.1667, 0.0691], ["N", 0.5, 0.5, 0.0691], ["N", 0.6667, 0.8333, 0.0691], ["N", 0.5, 0.0, 0.0691], ["N", 0.6667, 0.3333, 0.0691], ["N", 0.8333, 0.6667, 0.0691], ["N", 0.8333, 0.1667, 0.0691], ["Ga", 0.0, 0.5, 0.1109], ["Ga", 0.1667, 0.8333, 0.1109], ["Ga", 0.0, 0.0, 0.1109], ["Ga", 0.1667, 0.3333, 0.1109], ["Ga", 0.3333, 0.6667, 0.1109], ["Ga", 0.3333, 0.1667, 0.1109], ["Ga", 0.5, 0.5, 0.1109], ["Ga", 0.6667, 0.8333, 0.1109], ["Ga", 0.5, 0.0, 0.1109], ["Ga", 0.6667, 0.3333, 0.1109], ["Ga", 0.8333, 0.6667, 0.1109], ["Ga", 0.8333, 0.1667, 0.1109], ["N", 0.1667, 0.6667, 0.1245], ["N", 0.3333, 1.0, 0.1245], ["N", 0.1667, 0.1667, 0.1245], ["N", 0.3333, 0.5, 0.1245], ["N", 0.5, 0.8333, 0.1245], ["N", 0.5, 0.3333, 0.1245], ["N", 0.6667, 0.6667, 0.1245], ["N", 0.8333, 1.0, 0.1245], ["N", 0.6667, 0.1667, 0.1245], ["N", 0.8333, 0.5, 0.1245], ["N", 0.0, 0.8333, 0.1245], ["N", 1.0, 0.3333, 0.1245], ["Ga", 0.1667, 0.6667, 0.1663], ["Ga", 0.3333, 1.0, 0.1663], ["Ga", 0.1667, 0.1667, 0.1663], ["Ga", 0.3333, 0.5, 0.1663], ["Ga", 0.5, 0.8333, 0.1663], ["Ga", 0.5, 0.3333, 0.1663], ["Ga", 0.6667, 0.6667, 0.1663], ["Ga", 0.8333, 1.0, 0.1663], ["Ga", 0.6667, 0.1667, 0.1663], ["Ga", 0.8333, 0.5, 0.1663], ["Ga", 0.0, 0.8333, 0.1663], ["Ga", 1.0, 0.3333, 0.1663], ["N", 0.0, 0.5, 0.1799], ["N", 0.1667, 0.8333, 0.1799], ["N", 0.0, 0.0, 0.1799], ["N", 0.1667, 0.3333, 0.1799], ["N", 0.3333, 0.6667, 0.1799], ["N", 0.3333, 0.1667, 0.1799], ["N", 0.5, 0.5, 0.1799], ["N", 0.6667, 0.8333, 0.1799], ["N", 0.5, 0.0, 0.1799], ["N", 0.6667, 0.3333, 0.1799], ["N", 0.8333, 0.6667, 0.1799], ["N", 0.8333, 0.1667, 0.1799], ["Ga", 0.0, 0.5, 0.2217], ["Ga", 0.1667, 0.8333, 0.2217], ["Ga", 0.0, 0.0, 0.2217], ["Ga", 0.1667, 0.3333, 0.2217], ["Ga", 0.3333, 0.6667, 0.2217], ["Ga", 0.3333, 0.1667, 0.2217], ["Ga", 0.5, 0.5, 0.2217], ["Ga", 0.6667, 0.8333, 0.2217], ["Ga", 0.5, 0.0, 0.2217], ["Ga", 0.6667, 0.3333, 0.2217], ["Ga", 0.8333, 0.6667, 0.2217], ["Ga", 0.8333, 0.1667, 0.2217], ["N", 0.1667, 0.6667, 0.2354], ["N", 0.3333, 1.0, 0.2354], ["N", 0.1667, 0.1667, 0.2354], ["N", 0.3333, 0.5, 0.2354], ["N", 0.5, 0.8333, 0.2354], ["N", 0.5, 0.3333, 0.2354], ["N", 0.6667, 0.6667, 0.2354], ["N", 0.8333, 1.0, 0.2354], ["N", 0.6667, 0.1667, 0.2354], ["N", 0.8333, 0.5, 0.2354], ["N", 0.0, 0.8333, 0.2354], ["N", 1.0, 0.3333, 0.2354], ["H", 0.3333, 1.0, 0.2571], ["H", 0.1667, 0.1667, 0.2571], ["H", 0.3333, 0.5, 0.2571], ["H", 0.5, 0.8333, 0.2571], ["H", 0.6667, 0.6667, 0.2571], ["H", 0.6667, 0.1667, 0.2571], ["H", 0.8333, 0.5, 0.2571], ["H", 0.0, 0.8333, 0.2571], ["H", 1.0, 0.3333, 0.2571], ["O", 0.4192, 0.5114, 0.69], ["La", 0.0132, 0.3997, 0.8374], ["O", 0.9517, 0.5754, 0.7729], ["O", 0.8493, 0.6889, 0.9568], ["O", 0.1799, 0.8064, 0.7611], ["O", 0.8474, 0.5393, 0.6895], ["La", 0.6125, 0.4647, 0.718], ["O", 0.7774, 0.3821, 0.8417], ["O", 0.3874, 0.1301, 0.85], ["O", 0.6312, 0.7197, 0.7884], ["La", 0.4084, 0.895, 0.7344], ["O", 0.4516, 0.9619, 0.6384], ["O", 0.8337, 0.6116, 0.6361], ["La", 0.8096, 0.1852, 0.725], ["O", 0.4844, 0.5054, 0.9584], ["O", 0.0351, 0.8807, 0.9141], ["O", 0.9147, 0.2941, 0.7943], ["O", 0.6663, 0.3285, 0.6361], ["O", 0.5176, 0.3225, 0.7975], ["La", 0.934, 0.2917, 0.9248], ["Ta", 0.8392, 0.447, 0.6556], ["O", 0.1746, 0.8983, 0.8161], ["Ta", 0.8018, 0.5624, 0.8557], ["La", 0.3412, 0.083, 0.7866], ["La", 0.5371, 0.1408, 0.6728], ["O", 0.1955, 0.6376, 0.807], ["O", 0.9313, 0.0618, 0.9199], ["La", 0.0717, 0.6824, 0.9306], ["O", 0.1795, 0.3353, 0.9593], ["O", 0.7332, 0.8604, 0.9644], ["O", 0.0281, 0.3944, 0.7226], ["O", 0.607, 0.0501, 0.9088], ["O", 0.2426, 0.6967, 0.6928], ["Ta", 0.587, 0.1642, 0.9388], ["O", 0.0089, 0.8212, 0.7124], ["O", 0.4894, 0.5032, 0.6381], ["O", 0.5867, 0.9772, 0.6981], ["O", 0.3554, 0.6618, 0.9599], ["La", 0.9864, 0.128, 0.7901], ["O", 0.227, 0.7576, 0.8883], ["O", 0.8029, 0.9525, 0.8234], ["O", 0.6129, 0.4427, 0.8737], ["O", 0.353, 0.2003, 0.6385], ["O", 0.1504, 0.1119, 0.7611], ["La", 0.8303, 0.8383, 0.7402], ["La", 0.3245, 0.3226, 0.8552], ["O", 0.7004, 0.5573, 0.7611], ["La", 0.6548, 0.4986, 0.9233], ["O", 0.1864, 0.8544, 0.9611], ["La", 0.4408, 0.7568, 0.8012], ["La", 0.9027, 0.8103, 0.668], ["O", 0.339, 0.6919, 0.639], ["O", 0.9238, 0.0184, 0.6972], ["O", 0.7744, 0.1675, 0.9605], ["Ta", 0.3252, 0.664, 0.8784], ["Ta", 0.0918, 0.719, 0.7967], ["O", 0.4371, 0.1631, 0.9197], ["La", 0.2057, 0.1307, 0.9289], ["La", 0.5727, 0.8558, 0.9339], ["O", 0.1314, 0.7986, 0.6382], ["La", 0.1971, 0.0717, 0.716], ["O", 0.0023, 0.0139, 0.638], ["La", 0.0276, 0.6173, 0.7263], ["La", 0.1834, 0.9242, 0.8641], ["O", 0.8138, 0.0238, 0.7547], ["La", 0.9886, 0.1855, 0.6652], ["Ta", 0.3131, 0.4921, 0.9358], ["O", 0.0013, 0.4803, 0.6365], ["O", 0.1964, 0.2637, 0.6899], ["O", 0.4505, 0.7898, 0.8531], ["O", 0.0291, 0.0076, 0.9643], ["O", 0.7119, 0.3173, 0.7367], ["O", 0.4514, 0.2861, 0.6878], ["O", 0.3868, 0.0925, 0.7388], ["O", 0.3388, 0.3728, 0.91], ["O", 0.734, 0.7856, 0.911], ["La", 0.2636, 0.4707, 0.7282], ["O", 0.7272, 0.3199, 0.9149], ["O", 0.8655, 0.7752, 0.852], ["Ta", 0.3546, 0.3514, 0.6623], ["O", 0.469, 0.963, 0.783], ["O", 0.615, 0.3197, 0.9637], ["O", 0.7007, 0.8327, 0.6388], ["O", 0.3111, 0.9596, 0.6843], ["Ta", 0.8853, 0.8735, 0.9362], ["Ta", 0.7912, 0.781, 0.8143], ["O", 0.8084, 0.2734, 0.673], ["O", 0.4414, 0.6512, 0.9067], ["O", 0.0908, 0.2208, 0.8343], ["O", 0.3724, 0.68, 0.7508], ["O", 0.6955, 0.5729, 0.8204], ["O", 0.9317, 0.8326, 0.7883], ["O", 0.1954, 0.3352, 0.6375], ["O", 0.8919, 0.235, 0.875], ["O", 0.24, 0.4977, 0.8589], ["O", 0.1709, 0.5065, 0.9153], ["La", 0.9208, 0.0454, 0.8693], ["O", 0.9771, 0.6265, 0.8327], ["Ta", 0.5314, 0.495, 0.7869], ["Ta", 0.2787, 0.8102, 0.6598], ["La", 0.7542, 0.3738, 0.7852], ["O", 0.8761, 0.5926, 0.8928], ["O", 0.7043, 0.7094, 0.7], ["O", 0.4268, 0.4283, 0.7526], ["O", 0.9847, 0.4861, 0.9595], ["La", 0.5446, 0.7465, 0.6743], ["La", 0.6074, 0.2058, 0.8701], ["O", 0.4957, 0.999, 0.9627], ["O", 0.4008, 0.4962, 0.8122], ["O", 0.16, 0.113, 0.8804]]}, "definitions": "The barrier for holes is the channel's valence edge less the insulator's, and that for electrons is the insulator's conduction edge less the channel's. By our own rule, the glass's valence edge passes over one filled level for every 20 anions, which in oxides usually puts it 0.2 to 0.7 eV under the highest, and with nitrogen can put it further. Its conduction edge passes over up to as many empty levels that are spread over fewer than ten atoms.", "run_times": ["r²SCAN and HSE06 on the channel's crystal (4 atoms): 11 s on 16 vCPUs (Intel Xeon).", "melt, quench and vibrations of the glass with PET-MAD, 6 runs (95 atoms): 2,157 to 3,503 s each on 4 vCPUs (AMD EPYC).", "r²SCAN relaxation of the glass in the DFT code, 6 runs (95 atoms): 153 to 1,189 s each on 16 vCPUs (AMD EPYC, Intel Xeon).", "levels of the glass in the DFT code, once with HSE06 and twice with dielectric-dependent PBE0, 6 runs (95 atoms): 379 to 467 s each on 16 vCPUs (AMD EPYC, Intel Xeon).", "melt and quench of the insulator on the channel with PET-MAD, 10 runs (278 atoms): 1,157 to 1,548 s each on 16 vCPUs (AMD EPYC).", "r²SCAN relaxation of the stack in the DFT code, 10 runs (368 atoms): 582 to 1,525 s each on 16 vCPUs (Intel Xeon)."]}